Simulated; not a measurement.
{"formula": "K3ZnNi2F9", "space_group": "P4/mmm", "property": "orbital make-up of the electronic states", "method": {"name": "r²SCAN+U (U = 2.4 eV on Ni), with Löwdin's projections of the states", "program": "our DFT code", "known_error": "In our tests on eleven compounds of Cr to Ni, VASP's U, which acts on other orbitals than our DFT code's, gave the d states 1 to 9 points more of the valence edge, in one made the lowest empty state another band's, and moved the d states' centre up by up to 0.4 eV and the anion's p down by up to 0.6 in the five where those were compared, while another choice of orbitals often changes a share by 10 to 60% of itself."}, "notes": ["Our DFT code projects the states on free atoms' orbitals, made orthogonal by Löwdin's method, and our own script averages over energy, so counts and shares are approximate.", "A shell's centre is the mean energy of the middle 80% of its filled states, over all its element's atoms, and its marks are the means around their 10% and 90% points. Its count includes its share of the bonds, so a formally empty shell has one too.", "What a shell has below the lowest energy that is counted, as in the 2s bands of N, O and F, is left out, so its count can be short.", "In our tests against measurement (in arXiv:1505.05245 and arXiv:2007.11150), r²SCAN put the d states of Zn and Cd 1.6 to 3.2 eV too high.", "Energies are from the valence-band top, and states are counted down to −12 eV, or −17 for K 3p and Zn 3d. A shell may have gaps between its marks, so its centre is a mean and needn't be a level. Weight in a distant band can pull a mark far out, and the centre too.", "The U lowers the filled states of the shell that it acts on and raises the empty ones, so these figures depend on its size.", "The shares of the highest filled and the lowest empty state are means over any states that are degenerate with them. Those within 0.3 eV can differ, since a flatter band nearby can outweigh that state.", "The rest of the states lies in shells that aren't named, such as most elements' outer s, or in no orbital, as between the atoms. Most metals' empty p shells aren't projected on, so their neighbours' counts and shares take in part of that weight.", "The remaining notes are on the crystal's structure and ground state.", "In our tests on five chlorides and bromides, the gap in r²SCAN with a U was up to 1.5 eV too narrow. We have tested no fluoride, whose gap may be several eV too narrow.", "r²SCAN+U can choose the wrong magnetic order, or give one to a crystal that really has none."], "structure": {"cell": {"a": 4.024, "c": 12.082}, "sites": [["K", "1a", 0, 0, 0], ["K", "2g", 0, 0, 0.3315], ["Zn", "1d", 0.5, 0.5, 0.5], ["Ni", "2h", 0.5, 0.5, 0.1661], ["F", "1c", 0.5, 0.5, 0], ["F", "2e", 0, 0.5, 0.5], ["F", "2h", 0.5, 0.5, 0.3317], ["F", "4i", 0, 0.5, 0.1661]], "relaxed_in": "r²SCAN+U (U = 2.4 eV on Ni)", "starting_structure": "a calculated one, made by putting other elements into a structure from the Materials Project or the Crystallography Open Database and relaxing it with the learned potential PET-OMat"}, "values": {"filled_shells": {"K 3p": {"electrons_per_atom": 6.0, "centre_eV": -10.79, "lower_mark_eV": -10.9, "upper_mark_eV": -10.7}, "Zn 3d": {"electrons_per_atom": 10.0, "centre_eV": -3.36, "lower_mark_eV": -5.0, "upper_mark_eV": -1.4}, "Ni 3d": {"electrons_per_atom": 8.1, "centre_eV": -1.82, "lower_mark_eV": -4.7, "upper_mark_eV": -0.5}, "F 2p": {"electrons_per_atom": 5.8, "centre_eV": -2.87, "lower_mark_eV": -4.9, "upper_mark_eV": -1.3}}, "shares_within_0.3_eV_of_the_valence_band_top_percent": {"F 2p": 56, "Zn 3d": 38, "Ni 3d": 6, "the rest": 1}, "shares_within_0.3_eV_of_the_conduction_band_bottom_percent": {"Ni 3d": 88, "F 2p": 7, "the rest": 5}, "shares_of_the_highest_filled_state_percent": {"F 2p": 58, "Zn 3d": 42}, "shares_of_the_lowest_empty_state_percent": {"Ni 3d": 87, "F 2p": 4, "the rest": 9}}, "ground_state": {"method": "r²SCAN+U", "program": "our DFT code", "energy_above_hull_meV_per_atom": 1, "magnetic_order": "antiferromagnetic"}, "notes_on_the_results": {"notes": ["The highest energy at which K 3p holds most of the states is −10.63 eV, and the next band begins 4.40 eV above that."]}, "run_times": {"this_property": ["Our DFT code, r²SCAN+U single point with density of states (30 atoms, 5×5×5 k-mesh, 10×10×10 k-mesh for the density of states, spin-polarised): 3.3 min on 16 vCPUs (Intel Xeon)."]}}